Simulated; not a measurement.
{"formula": "La4NiPt", "space_group": "P2_1/m", "property": "relaxed structure and formation energy", "method": {"name": "r²SCAN", "program": "dft", "known_error": "On alloys and other crystals with few anions or none in our tests, it missed measured formation enthalpies by 0.05 eV per atom and volumes by 1.5% on average. Its competing phases and elements may have used any of our builds. Put on one zero, their energies agreed within 0.13 meV per atom in nine of ten, but about one magnetic run in fifty ended in another state."}, "notes": ["A learned potential took the relaxation's first steps, and DFT finished it. No distortion of lower symmetry was looked for, except any that an order of spins or orbitals brings, so the crystal may be unstable against one.", "In our tests the cohesive energies of 22 transition metals missed by 0.4 eV per atom on average, and a compound carries its elements' errors in proportion.", "The states at the Fermi level are averaged over about 0.1 eV.", "A label such as La1 counts that element's sites, in the structure's order.", "The formation energy is relative to double hcp La, ferromagnetic fcc Ni and fcc Pt.", "Our list of phases has no other structure of this formula, so none was compared."], "structure": {"cell": {"a": 6.557, "b": 7.195, "c": 7.842, "beta": 107.22}, "sites": [["La", "2e", 0.0531, 0.25, 0.3959], ["La", "2e", 0.0606, 0.25, 0.8832], ["La", "4f", 0.4953, 0.0016, 0.2571], ["Ni", "2e", 0.7253, 0.25, 0.5578], ["Pt", "2e", 0.7163, 0.25, 0.0526]], "relaxed_in": "r²SCAN", "before_relaxation": {"source": "a calculated one from the Alexandria database", "space_group": "P2_1/m", "cell": {"a": 6.492, "b": 7.207, "c": 7.911, "beta": 107.7}, "sites": [["La", "2e", 0.0557, 0.25, 0.3953], ["La", "2e", 0.062, 0.25, 0.884], ["La", "4f", 0.4962, 0.0015, 0.2577], ["Ni", "2e", 0.7218, 0.25, 0.5568], ["Pt", "2e", 0.7163, 0.25, 0.0523]]}}, "values": {"formation_energy_eV_per_atom": -0.533, "energy_above_hull_meV_per_atom": 36, "cohesive_energy_eV_per_atom": 4.88, "band_gap_eV": 0.0, "states_at_fermi_level_per_eV_per_atom": 0.89, "unenhanced_sommerfeld_coefficient_mJ_per_K2_per_mol_of_atoms": 2.09, "density_g_per_cm3": 7.61, "volume_Å3_per_atom": 29.45, "magnetic_order": "antiferromagnetic", "kind_of_order_is_decided_in_this_method": true, "net_moment_μB_per_formula_unit": 0.0, "formation_energy_with_spin_orbit_eV_per_atom": -0.524, "band_gap_with_spin_orbit_eV": 0.0, "states_at_fermi_level_with_spin_orbit_per_eV_per_atom": 0.91, "dimensions_of_bonding": 3, "is_polar": false, "nearest_neighbours_Å": {"La–Ni": 2.8, "La–Pt": 2.93}, "neighbours": {"La1": "1 Ni at 2.80 Å, 1 Pt at 2.93 Å (Ni–La–Pt 87°) and 12 La at 3.81 to 4.16 Å [2 more Ni at 3.86 Å]", "La2": "1 Ni at 2.83 Å, 1 Pt at 2.94 Å (Ni–La–Pt 85°) and 8 La at 3.81 to 4.04 Å [2 more Pt at 3.86 Å]", "La3": "2 Ni at 2.95 and 2.99 Å, 2 Pt at 3.02 and 3.04 Å and 9 La at 3.57 to 3.92 Å", "Ni": "6 La at 2.80 to 2.99 Å [trigonal prism]", "Pt": "6 La at 2.93 to 3.04 Å [trigonal prism]"}, "shortest_distances_of_other_pairs_Å": {"Ni–Pt": 3.9}, "lowest_mixture_of_other_formulas": [{"formula": "La7Pt3", "space_group": "P6_3mc", "share_of_atoms": 0.556, "formation_energy_eV_per_atom": -0.844, "structure_is_from": "the Materials Project"}, {"formula": "La7Ni3", "space_group": "P6_3mc", "share_of_atoms": 0.278, "formation_energy_eV_per_atom": null, "structure_is_from": "the Materials Project"}, {"formula": "LaNi", "space_group": "Cmcm", "share_of_atoms": 0.167, "formation_energy_eV_per_atom": -0.264, "structure_is_from": "the Materials Project"}], "energy_above_that_mixture_meV_per_atom": 36}, "notes_on_the_results": {"notes": ["The values with spin–orbit coupling rest on a further run, with no atom moved and the spins started along c. All the others leave it out. The coupling's change in the states at the Fermi level is only rough, above all near a band's edge, since its tetrahedra aren't corrected for the bands' curvature.", "The hull is built from a list of measured and predicted phases of these elements, in the same method. Most of those were relaxed by a learned potential and then loosely by DFT, which in a few left the potential's cell as it was. Unlike the crystal, the competing phases and elements weren't searched for opposed orders of spins that no one atom holds, which could lower some of them.", "Each spin is spread over several atoms or lies between them. The spin density's absolute value adds up to 1.72 μB per formula unit, and the moments within atomic spheres, without their signs, to 0.23. The state that counts as parallel spins has a net moment of 0.29 μB per formula unit, though part of that state's own spin density is opposed, so that its absolute value adds up to 0.91. DFT often gives a metal weak moments that the real one lacks, so this one's may not be real."]}, "run_times": {"relaxation_and_ground_state": ["The learned potential PET-OMat, first guess at the structure, which DFT may not use (12 atoms): 8 s on 4 vCPUs (AMD EPYC).", "r²SCAN single point, 2 runs (12 atoms): 24 s (96 k-points, light settings) and 38 s (24 k-points, spin-polarised) on 4 vCPUs (AMD EPYC).", "r²SCAN single point, 12 runs (12 atoms): from 14 s (96 k-points, spin-polarised, light settings) to 3.5 min (280 k-points, spin-polarised) on 16 vCPUs, summing to 11 min.", "r²SCAN relaxation (12 atoms, 120 k-points, spin-polarised, 5 steps): 54 s on 16 vCPUs (AMD EPYC).", "r²SCAN single point, 20 runs (spin-polarised): from 45 s (12 atoms, 48 k-points, light settings) to 18 min (24 atoms, 24 k-points, light settings) on 4 vCPUs (Intel Xeon), summing to 1.7 h.", "r²SCAN single point, 4 runs (spin-polarised): from 2.0 min (24 atoms, 140 k-points) to 5.8 min (12 atoms, 280 k-points) on 16 vCPUs (Intel Xeon), summing to 16 min.", "r²SCAN relaxation (24 atoms, 60 k-points, spin-polarised, 5 steps): 3.5 min on 16 vCPUs (Intel Xeon).", "r²SCAN single point with band energies (24 atoms, 140 k-points, bands at 134 k-points, spin-polarised): 18 min on 16 vCPUs (Intel Xeon).", "r²SCAN single point with density of states (24 atoms, 32 k-points, 256-point k-mesh for the density of states, spin-polarised): 91 s on 16 vCPUs (Intel Xeon).", "r²SCAN+SOC single point with density of states (24 atoms, 32 k-points, 256-point k-mesh for the density of states): 2.1 h on 16 vCPUs (Intel Xeon).", "Together these used 53 vCPU-hours."]}}